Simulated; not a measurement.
{"formula": "Rh2VSn", "space_group": "I4/mmm", "property": "relaxed structure and formation energy", "method": {"name": "r²SCAN", "program": "dft", "known_error": "On magnetic metals in our tests, it missed measured formation enthalpies by 0.08 eV per atom and volumes by 2% on average."}, "notes": ["A learned potential took the relaxation's first steps, and DFT finished it. No distortion of lower symmetry was looked for, except any that an order of spins or orbitals brings, so the crystal may be unstable against one.", "The values with spin–orbit coupling rest on a further run, with no atom moved and the spins started along c. All the others leave it out.", "The hull is built from a list of measured and predicted phases of these elements, in the same method. Most of those were relaxed by a learned potential and then loosely by DFT, which in a few left the potential's cell as it was.", "In our tests the cohesive energies of 22 transition metals missed by 0.4 eV per atom on average, and a compound carries its elements' errors in proportion.", "The states at the Fermi level are averaged over about 0.1 eV.", "The relaxed crystal is itself among the listed phases, one from the Materials Project.", "r²SCAN puts grey tin, the reference for Sn, about 0.1 eV per atom too far below white tin, the metal (against the real difference in Mehl et al., arXiv:2010.07168). So a metal's formation energy can be about 0.1 eV too high for each Sn atom, as our fit to measured intermetallics also finds, with a wide scatter. That changes its energy above the hull only where elemental Sn is a competing phase.", "r²SCAN can give a metal moments that are too large, or that the real one lacks, and can choose the wrong order."], "caution": "Some of these results are doubtful; see the notes after them.", "values": {"formation_energy_eV_per_atom": -0.489, "energy_above_hull_meV_per_atom": 0, "cohesive_energy_eV_per_atom": 5.19, "band_gap_eV": 0.0, "states_at_fermi_level_per_eV_per_atom": 0.37, "unenhanced_sommerfeld_coefficient_mJ_per_K2_per_mol_of_atoms": 0.86, "density_g_per_cm3": 10.23, "volume_Å3_per_atom": 15.23, "magnetic_order": "antiferromagnetic", "kind_of_order_is_decided_in_this_method": true, "net_moment_μB_per_formula_unit": 0.0, "formation_energy_with_spin_orbit_eV_per_atom": -0.485, "band_gap_with_spin_orbit_eV": 0.0, "states_at_fermi_level_with_spin_orbit_per_eV_per_atom": 0.38, "dimensions_of_bonding": 3, "is_polar": false, "nearest_neighbours_Å": {"Rh–Sn": 2.73, "Rh–V": 2.73}, "neighbours": {"Rh": "4 V at 2.73 Å, 4 Sn at 2.73 Å and 4 Rh at 2.91 Å [cuboctahedron]", "V": "8 Rh at 2.73 Å and 4 Sn at 2.91 Å [cuboctahedron]", "Sn": "8 Rh at 2.73 Å and 4 V at 2.91 Å [cuboctahedron]"}, "lowest_mixture_of_other_formulas": [{"formula": "RhSn", "space_group": "Pnma", "share_of_atoms": 0.5, "formation_energy_eV_per_atom": -0.488, "structure_is_by_analogy": true}, {"formula": "VRh", "space_group": "Cmmm", "share_of_atoms": 0.5, "formation_energy_eV_per_atom": -0.442, "structure_is_from": "the Materials Project"}], "energy_above_that_mixture_meV_per_atom": -24}, "measured": ["Measured at an unlisted temperature: a = 4.062 Å and c = 7.291 Å (Suits, Solid State Communications 18, 423, 1976; COD 1522974). The relaxed volume is 1.3% larger.", "Measured: volume 15.04 Å³/atom (diffraction)."], "structure": {"cell": {"a": 4.121, "c": 7.176}, "sites": [["Rh", "4d", 0, 0.5, 0.25], ["V", "2a", 0, 0, 0], ["Sn", "2b", 0, 0, 0.5]], "relaxed_in": "r²SCAN", "before_relaxation": {"source": "a measured one from the Crystallography Open Database", "space_group": "I4/mmm", "cell": {"a": 4.062, "c": 7.291}, "sites": [["Rh", "4d", 0, 0.5, 0.25], ["V", "2a", 0, 0, 0], ["Sn", "2b", 0, 0, 0.5]]}}, "notes_on_the_results": {"notes": ["The formation energy is relative to fcc Rh, bcc V and grey Sn.", "The RhSn in the mixture lies 27 meV per atom below a measured form, which is in space group P2_13 (COD 1538742).", "Learned potentials relaxed some other structures of this formula and put them higher, and DFT didn't calculate them, so one may still be lower. Of those with another symmetry than this one, the nearest is in space group Fm-3m, and is estimated to lie about 55 meV per atom higher."]}, "run_times": {"relaxation_and_ground_state": ["r²SCAN single point, 7 runs: from 5 s (4 atoms, 800 k-points, light settings) to 32 s (8 atoms, 432 k-points, spin-polarised, light settings) on 4 vCPUs, summing to 2.2 min.", "r²SCAN single point, 5 runs (spin-polarised): from 8 s (8 atoms, 500 k-points, light settings) to 50 s (16 atoms, 864 k-points) on 16 vCPUs (AMD EPYC), summing to 97 s.", "r²SCAN relaxation (4 atoms, 600 k-points, spin-polarised, 5 steps): 37 s on 4 vCPUs (AMD EPYC).", "r²SCAN relaxation, 2 runs (spin-polarised): 67 s (4 atoms, 3,456 k-points, 6 steps) and 2.5 min (16 atoms, 864 k-points, 5 steps) on 16 vCPUs (AMD EPYC).", "r²SCAN single point with band energies (16 atoms, 864 k-points, bands at 99 k-points, spin-polarised): 64 s on 16 vCPUs (AMD EPYC).", "r²SCAN single point with density of states (16 atoms, 75 k-points, 600-point k-mesh for the density of states, spin-polarised): 30 s on 16 vCPUs (Intel Xeon).", "r²SCAN+SOC single point with density of states (16 atoms, 75 k-points, 600-point k-mesh for the density of states): 2.7 min on 16 vCPUs (AMD EPYC).", "Together these used 2.7 vCPU-hours."]}}